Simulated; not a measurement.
{"formula": "RbPaV2O8", "space_group": "P-3m1", "property": "refractive index and optical absorption", "method": {"name": "r²SCAN by independent particles, moved to HSE06's gap, without excitons, local fields, phonons or spin–orbit coupling", "program": "dft", "known_error": "In our tests on 54 crystals with direct gaps over 1.2 eV, it missed the refractive index measured below the gap by 3% on average, while Abbe numbers were about a quarter too high, and absorption near the edge was often only half the measured."}, "notes": ["If p, d or f levels of Pa form a band edge, spin–orbit coupling mixes them, which can brighten a weak or forbidden transition, though not one that parity forbids. r²SCAN misplaces the f levels of Pa, so the transitions from or to them are unreliable.", "The onsets share the error of HSE06's gap. In our three tests on gaps that end in an empty f level, HSE06 without spin–orbit coupling lay 0 to 1.1 eV above the measured optical gap.", "The remaining notes are on the crystal's structure and ground state.", "Few compounds of Pa have been made, so a missing competing phase is likelier than usual.", "Where empty 5f levels set the gap, that in r²SCAN can be far narrower than a hybrid functional's, and we haven't tested it against measurement."], "caution": "Some of these results are doubtful; see the notes after them.", "values": {"refractive_index_at_long_wavelengths": 1.86, "electronic_permittivity": 3.46, "refractive_index_at_589_nm": 1.91, "refractive_index_at_589_nm_by_polarisation": {"across c": 1.89, "along c": 1.96}, "birefringence_at_long_wavelengths": 0.072, "birefringence_at_589_nm": 0.07, "abbe_number": 23, "onset_of_direct_absorption_at_1_per_μm_eV": 4.78, "onset_above_band_gap_eV": 0.07, "onset_of_direct_absorption_at_10_per_μm_eV": 4.84, "direct_absorption_at_589_nm_per_μm": 0, "efficiency_of_an_ideal_solar_cell_0.5_μm_thick_by_direct_absorption_percent": 0.0}, "structure": {"cell": {"a": 5.827, "c": 7.821}, "sites": [["Rb", "1a", 0, 0, 0], ["Pa", "1b", 0, 0, 0.5], ["V", "2d", "1/3", "2/3", 0.2581], ["O", "2d", "1/3", "2/3", 0.0524], ["O", "6i", 0.1698, 0.8302, 0.3319]], "relaxed_in": "r²SCAN", "starting_structure": "a calculated one from the Alexandria database"}, "ground_state": {"method": "r²SCAN", "program": "dft", "energy_above_hull_meV_per_atom": 0, "magnetic_order": "none"}, "notes_on_the_results": {"notes": ["Every transition is moved up by 1.23 eV, which makes the least direct gap 4.78 eV, as in HSE06. The band gap in HSE06 is 4.71 eV, and without phonons nothing is absorbed between the two.", "The transition across r²SCAN's least direct gap, at A, is weak: its Kane energy 2|p|²/m is 0.40 eV, as a mean over polarisations (0.51 across c and 0.17 along c). Several states lie at each end, and the Kane energy is summed over those at one end. The first transition at that point whose mean Kane energy is 1 eV or more lies 0.04 eV higher. But absorption is strong just above that gap, so the transition across the least direct gap doesn't describe the edge.", "The polarisations' onsets lie close together: their spread, from where one reaches 1 per μm to where all do, is 0.02 eV.", "Up to 12 eV, the mean ε₂, smoothed by 0.1 eV, has peaks of 4.5 at 5.5 eV, 4.4 at 6.0 eV, 4.8 at 8.4 eV and 2.6 at 10.2 eV.", "Spin–orbit coupling, which is left out, narrows the least direct gap by 0.07 eV, and may move the onsets by as much."]}, "run_times": {"this_property": ["HSE06 single point with band energies (12 atoms, 36 k-points, bands at 3 k-points): 29 s on 16 vCPUs (AMD EPYC).", "r²SCAN single point with independent-particle optics (12 atoms, 100 k-points, 116 bands, k·p interpolation between the k-points): 33 s on 4 vCPUs (AMD EPYC).", "r²SCAN single point with independent-particle optics (12 atoms, 100 k-points, 1 k-point for the optics, 47 empty bands): 10 s on 4 vCPUs (AMD EPYC).", "Together these used 11 vCPU-minutes."]}}